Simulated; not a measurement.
{"formula": "PbVO3Cl", "space_group": "Pnma", "property": "the gap in a hybrid that is tuned to an exact condition in this crystal", "method": {"name": "an optimally tuned hybrid, starting from the crystal as relaxed in r²SCAN+rVV10", "program": "Our DFT code; Quantum ESPRESSO 7.5 and the patched development version 8.0dev_s227 for the tuning; Wannier90 4.0.3", "run_in": "an optimally tuned hybrid with spin–orbit coupling", "in_general": "It is a PBE-based variant of Wing et al.'s hybrid (arXiv:2012.03278). Exact exchange has a share 1/ε∞ at long range. At short range it is tuned until removing an electron from a valence Wannier function costs its level's depth. Elements beyond Ni bring spin–orbit coupling. On 16 simple solids' measured cells, ours missed measured gaps by 0.13 eV on average, 0.4 at worst, allowing for omitted zero-point motion. Quantum ESPRESSO gives the energies, Wannier90 the function, pydefect the images' term and our DFT code the bands. Our own scripts find the share and the function's level and spread, and take spin–orbit coupling and off-mesh edges from a simpler hybrid.", "caveats": ["With r²SCAN's permittivity in place of a hybrid's, this version's gaps lay 0.1 eV under the published method's on average in 16 solids, and 0.3 eV under at most."]}, "notes": ["The crystal as relaxed in r²SCAN+rVV10 was calculated, with no atom moved, in a hybrid based on PBE whose share of exact exchange changes smoothly with the distance between electrons, from one value to another, and is half-way at 1.3 Å. That distance, set by a range parameter of 0.2 per bohr, is held fixed. Quantum ESPRESSO and Wannier90 tuned the share, and our DFT code gave the bands.", "None of the solids behind this hybrid's stated error has an element beyond Ba, so its error here may be larger."], "caution": "Some of these results are doubtful; see the notes after them.", "structure": {"cell": {"a": 10.026, "b": 5.247, "c": 7.093}, "sites": [["Pb", "4c", 0.1743, 0.25, 0.1051], ["V", "4c", 0.0287, 0.25, 0.5684], ["O", "4c", 0.1404, 0.25, 0.7313], ["O", "8d", 0.0894, 0.0061, 0.3875], ["Cl", "4c", 0.3951, 0.25, 0.4461]], "relaxed_in": "r²SCAN+rVV10", "starting_structure": "a measured one from the Crystallography Open Database"}, "values": {"band_gap_by_the_optimally_tuned_hybrid_in_eV": 3.96, "excess_of_the_least_direct_gap_over_the_band_gap_by_the_optimally_tuned_hybrid_in_eV": 0.16, "tuned_share_of_exact_exchange_at_short_range_in_%": 35.7, "spread_of_the_Wannier_function_that_it's_tuned_on_in_Å²": 2.32}, "notes_on_the_results": {"notes": ["At long range the share is 19.2%, the inverse of the electronic permittivity, which by perturbation theory in r²SCAN is 5.21, the mean of the principal values 4.75, 4.89 and 6.01.", "The share at short range was tuned on a Wannier function of the topmost isolated valence bands (12 per formula unit). Of the functions nearest to Cl, which make up 66% of the levels near the valence top, it had the highest mean level in a first trial. Its centre is at Cl, and its spread is 2.32 Å². The functions nearest to O make up 34%, and tuning on one of them could move the gap by a few tenths of an eV or more.", "In exact theory, taking an electron out of the highest filled level costs just that level's depth. A solid's bands are too spread out to show whether a hybrid obeys this, so it is asked of the function. In a cell of 48 atoms, with 0.43 eV added for the hole's periodic images, taking the electron out cost 0.21 eV more than the depth at a share of 28%, and 0.06 eV less than the depth at a share of 38%. A straight line through those gives the tuned share, 35.7%. An error of a tenth in the images' term would move that by 1.6 points.", "Band gap in the tuned hybrid, with spin–orbit coupling: 3.96 eV, indirect, from Γ to the zone-boundary point k = (0.5, 0, 0.5). The least direct gap is 4.11 eV, at Γ. Without the coupling the band gap is 4.00 eV. The change that the coupling makes was found on a coarser k-mesh. Here k is in the reciprocal axes of the conventional cell."]}, "run_times": {"this_calculation": ["Our DFT code, r²SCAN DFPT permittivity and Born charges with their ground state (24 atoms, 54 k-points, further k-points of its own for the field's response): 14 s on 16 vCPUs (AMD EPYC).", "pydefect, image-charge correction: 2 s on 4 vCPUs (AMD EPYC).", "Our DFT code, PBE-based global hybrid single point with band energies, 2 runs (24 atoms): 3.0 min (18 k-points, bands at 7 k-points) and 3.5 min (32 k-points, bands at 1 k-point) on 16 vCPUs (Intel Xeon).", "Our DFT code, range-separated hybrid single point, 2 runs (24 atoms): 72 s (18 k-points) and 3.2 min (32 k-points) on 16 vCPUs (Intel Xeon).", "Our DFT code, r²SCAN+SOC single point with band energies (24 atoms, 16 k-points, with a search for the band edges over many further k-points): 32 s on 16 vCPUs (AMD EPYC).", "Our DFT code, PBE-based global hybrid+SOC single point with band energies (24 atoms, 18 k-points, bands at 3 k-points): 10 min on 32 vCPUs (AMD EPYC)."]}}